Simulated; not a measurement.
{"property": "hyperfine couplings of a paramagnetic defect, as ESR and ENDOR would see them", "host": "silicon", "formula": "Si", "defect": "Au on a site of Si next to an interstitial O", "symbol": "Au_Si–O_i", "charge": 0, "spin_S": "1/2", "method": "Every coupling is calculated by DFT, and not measured, in the plane-wave PAW program VASP 6.6.1 (a patched build), with the tensors as in Szász, Hornos, Marsman and Gali (Phys. Rev. B 88, 075202). Each is under its method's name: the screened hybrid HSE06; DD-PBE0, an unscreened hybrid with a share of 1/ε∞ = 0.089 of exact exchange (with ε∞ from HSE06 in our DFT code); the meta-GGA r²SCAN; or the GGA PBEsol. With less exact exchange a trapped carrier tends to spread further. The cell has 216 sites, on r²SCAN's lattice from our DFT code, with the Γ point alone, a cutoff of 400 eV and the PAW files Au, O and Si_GW. The starting structure and the spin came from an earlier search over sites, shapes and spins, in r²SCAN and HSE06 in our DFT code. HSE06 relaxed it at that spin, aiming at forces under 0.05 eV/Å. Each method was then made self-consistent at that one structure and spin, from HSE06's orbitals. To show the one k-point's error, which is probably smaller in the hybrids, PBEsol was also run on a 2×2×2 Monkhorst–Pack mesh. The contact term includes VASP's perturbative term for the core's polarisation at Au and O, which VASP finds with a GGA's potential in every method. It leaves out the frozen core's polarisation at Si. No quadrupole coupling is given for Au, as the field gradient there depends too much on the PAW file or on spin–orbit coupling. The calculation is scalar-relativistic, with no spin–orbit coupling, and so has no g shift and no orbital term. It has no vibrations either. Nuclear spins, moments and abundances are from EasySpin's table, after Stone (IAEA INDC(NDS)-0658 and 0650).", "lab_check": "For transition-metal guests' own nuclei, the method missed its check against 28 measured couplings: HSE06's median error in a coupling's size was 39%, with 8 within 30%. DD-PBE0's was 39%, r²SCAN's 51% and PBEsol's 48%. Even the 16 d³ and d⁵ ions of V to Fe, which have little orbital moment, were all too small in size in HSE06, by 30 to 57%. The 5 d⁷ and d⁸ ions of Co, Ni and Cu, whose orbital term is left out, were all too large, by 15 to 216%. For nuclei other than transition-metal guests' own, the method passed its check against 73 measured couplings of 45 centres: HSE06's median error in a coupling's size was 7%, with 65 within 30%. DD-PBE0's was 7%, r²SCAN's 10% and PBEsol's 19%. HSE06's median error in 16 measured quadrupole couplings' sizes was 8%, and 58 of 71 centres had the point group of their source's model. Signs weren't checked, and many of the measured values were read from abstracts or from others' tables. Another 8 measured centres have no finished calculation.", "known_error": "In tests in HSE06 on a few centres, the largest coupling of the atom with the most spin changed by up to 7% in a cell twice as large (5 centres, in SiC, AlN, Si₃N₄ and HfO₂), by up to 3% with a higher cutoff and finer grids (9 centres), and by under 1% when relaxed further (10). In the first two of those tests, weaker couplings changed by up to 11% and 6%. All of those were at the Γ point. For five more centres in smaller cells of InGaZnO₄, In₂O₃ and ZnO, three of them at a mean-value point, the higher cutoff and finer grids changed none by over 4%. In narrower gaps the spin reaches further, and the errors are larger: for Se⁺ in Si, in PBEsol, 512 sites on a mesh changed the nearest Si's coupling by about 20%, and a weaker one by over a factor of two. Each PAW file was tested on a few small radicals or free ions, against all-electron X2C in PySCF in the same functional, with the coupling's operator by our own code. Each isotope below has VASP's error in a for the worst test with s-like spin, and for the worst with pure p or d spin, whose a comes from polarisation alone, where there was such a test. Those errors are percentages of the all-electron HSE06 value, and a positive one lies on the side away from zero. With p or d spin, much of r²SCAN's and PBEsol's difference from HSE06 in a is this error in the core's treatment, so b and the atoms' spins compare the functionals more fairly. The field gradients weren't tested in that way. Quadrupole couplings of B, Zn, Ga, Ge and In may be somewhat off. Searching 61 defects again, with three times the random moves, found a lower state at 7 of their 183 stable charges (4%).", "definitions": "Couplings are for H = S·A·I, with the state's whole spin S, and include the sign of the isotope's magnetic moment. The isotropic part a is the contact term. The axial part b is half of the dipolar principal value of largest size, so an axial tensor has a + 2b along its axis and a − b across it. At g = 2, 28.0 MHz splits a line by 1 mT. Vzz is the electric field gradient's principal value of largest size, and η is |Vxx − Vyy|/|Vzz|. In the methods other than HSE06, b and Vzz are from the principal values whose axes lie nearest to HSE06's. An atom's spin is the net spin, in electrons, of all the space that is nearer to it than to any other atom, so a vacancy's is shared among its neighbours. The parts by angular momentum are those within its PAW sphere, which misses much of a diffuse orbital and can take in some of a neighbour's. Places are in Å from the defect's middle. They and the axes are in the Cartesian frame of the primitive cell below. A small v is a vacancy.", "structure_in_HSE06": {"in_words": "One O lies between the sites, with 2 Si at 1.62 to 1.63 Å. One Au lies on a 4-fold site of Si, with 4 Si at 2.37 to 2.43 Å and 1 O at 2.85 Å. Those two atoms are 2.85 Å apart. Of the host's other atoms, these have drawn apart: Si–Si from 2.36 to 3.22 Å.", "atoms_as_element_x_y_z_spin": ["O -0.29 -0.98 0.99 0.00", "Au 0.29 0.98 -0.99 0.17", "Si -1.46 -0.19 0.19 0.01", "Si 0.49 -2.01 2.00 0.00", "Si -1.34 2.20 -2.21 0.01", "Si 1.72 -0.55 -2.20 0.19", "Si 1.72 2.20 0.54 0.19", "Si 1.73 -0.53 3.32 0.00", "Si 1.72 -3.32 0.53 0.00", "Si -2.59 0.98 1.85 0.01", "Si -2.58 -1.86 -0.98 0.01"]}, "spin_on_all_atoms_by_element": {"HSE06": {"Au": 0.17, "O": 0.0, "Si": 0.83}, "DD-PBE0": {"Au": 0.16, "O": 0.0, "Si": 0.84}, "r²SCAN": {"Au": 0.16, "O": 0.0, "Si": 0.84}, "PBEsol": {"Au": 0.14, "O": 0.0, "Si": 0.86}, "PBEsol on the mesh": {"Au": 0.14, "O": 0.0, "Si": 0.85}}, "isotopes": {"¹⁹⁷Au": {"I": "3/2", "γ/2π_MHz/T": 0.741, "Q_barn": 0.547, "natural_abundance_percent": 100.0, "tests_on_radicals": {"with pure d spin": {"all_electron_a_in_HSE06_MHz": -179, "VASP's_error_percent": {"HSE06": -9, "PBEsol": 14}}, "with s-like spin": {"all_electron_a_in_HSE06_MHz": 2786, "VASP's_error_percent": {"HSE06": 5, "r²SCAN": 8, "PBEsol": 12}}, "VASP's_error_in_b_in_HSE06_percent": 25}}, "¹⁷O": {"I": "5/2", "γ/2π_MHz/T": -5.774, "Q_barn": -0.0256, "natural_abundance_percent": 0.038, "tests_on_radicals": {"with s-like spin": {"all_electron_a_in_HSE06_MHz": -275, "VASP's_error_percent": {"HSE06": 3, "r²SCAN": 15, "PBEsol": 6}}, "with pure p spin": {"all_electron_a_in_HSE06_MHz": -58.8, "VASP's_error_percent": {"HSE06": 5, "r²SCAN": 69, "PBEsol": 19}}, "VASP's_error_in_b_in_HSE06_percent": 2}}, "²⁹Si": {"I": "1/2", "γ/2π_MHz/T": -8.465, "natural_abundance_percent": 4.6832, "tests_on_radicals": {"with s-like spin": {"all_electron_a_in_HSE06_MHz": -416, "VASP's_error_percent": {"HSE06": 1, "r²SCAN": -5, "PBEsol": 2}}, "with pure p spin": {"all_electron_a_in_HSE06_MHz": -145, "VASP's_error_percent": {"HSE06": 3, "r²SCAN": -15, "PBEsol": 8}}, "VASP's_error_in_b_in_HSE06_percent": -1}}}, "about_the_shells": "No symmetry was imposed on the runs. The approximate point group has those of the crystal's operations that keep the nearby atoms within 0.07 Å (0.2 Å in a flexible network, if its bonds match), and the main spins and their couplings within 15%, in HSE06 or on a mesh if one was run. Spins and tensors are averaged over it, since the supercell and its k-point often have less symmetry than the defect. Where they split like nuclei by more than that, the group found is too low. A shell is the nuclei of one element that lie about as far from the defect's middle and whose principal values match within about 5% of the largest, by symmetry or by chance. Its values are their mean, and its place, neighbours and axis are those of one of them. Only the defect's own atoms, those with the most spin and the most strongly coupled are given, and none that lies nearly as close to the defect's image in the next cell. The values are for one frozen structure, whose spin can be gathered on fewer atoms than ESR finds. A real centre that hops or tunnels between like distortions shows their average, and one on another of the host's sites may differ.", "approximate_point_group": "Cs", "shells": [{"nucleus": "¹⁹⁷Au", "count": 1, "role": "the defect's own", "place_Å": "0.29 0.98 -0.99", "from_the_nearest_atom_with_the_most_spin_Å": 2.42, "neighbours": "4 Si at 2.37 to 2.43 Å", "spin_on_each_atom": {"HSE06": 0.169, "DD-PBE0": 0.157, "r²SCAN": 0.157, "PBEsol": 0.141, "PBEsol on the mesh": 0.145}, "spin_in_its_sphere_in_HSE06": {"s": -0.005, "p": 0.086, "d": 0.03}, "isotropic_a_MHz": {"HSE06": -53.9, "DD-PBE0": -38.6, "r²SCAN": -52.5, "PBEsol": -20.1, "PBEsol on the mesh": -20.8}, "core's_part_of_a_in_HSE06_MHz": -2.88, "axial_b_MHz": {"HSE06": 19.8, "DD-PBE0": 17.8, "r²SCAN": 18.3, "PBEsol": 15.5, "PBEsol on the mesh": 15.5}, "principal_values_in_HSE06_MHz": [-76.6, -70.6, -14.3], "axis_of_b_in_HSE06": "0.00 0.71 0.71"}, {"nucleus": "¹⁷O", "count": 1, "role": "the defect's own", "place_Å": "-0.29 -0.98 0.99", "from_the_nearest_atom_with_the_most_spin_Å": 3.79, "neighbours": "2 Si at 1.62 to 1.63 Å", "spin_on_each_atom": {"HSE06": 0.004, "DD-PBE0": 0.004, "r²SCAN": 0.004, "PBEsol": 0.004, "PBEsol on the mesh": 0.004}, "isotropic_a_MHz": {"HSE06": 1.08, "DD-PBE0": 0.7, "r²SCAN": 0.64, "PBEsol": 0.45, "PBEsol on the mesh": 0.05}, "core's_part_of_a_in_HSE06_MHz": 0.02, "axial_b_MHz": {"HSE06": 0.08, "DD-PBE0": 0.08, "r²SCAN": 0.1, "PBEsol": 0.06, "PBEsol on the mesh": 0.07}, "principal_values_in_HSE06_MHz": [1.25, 1.02, 0.99], "axis_of_b_in_HSE06": "0.99 -0.09 0.09", "quadrupole_coupling_eQVzz/h_MHz": {"HSE06": -5.33, "DD-PBE0": -5.16, "r²SCAN": -5.07, "PBEsol": -4.9, "PBEsol on the mesh": -4.91}, "η_in_HSE06": 0.39}, {"nucleus": "²⁹Si", "count": 2, "role": "the one with the most spin in HSE06", "place_Å": "1.72 -0.55 -2.20", "neighbours": "3 Si at 2.33 to 2.36 Å and 1 Au at 2.42 Å", "spin_on_each_atom": {"HSE06": 0.186, "DD-PBE0": 0.167, "r²SCAN": 0.175, "PBEsol": 0.143, "PBEsol on the mesh": 0.144}, "spin_in_its_sphere_in_HSE06": {"s": 0.011, "p": 0.071, "d": 0.001}, "isotropic_a_MHz": {"HSE06": -87.9, "DD-PBE0": -73.4, "r²SCAN": -86.2, "PBEsol": -62.4, "PBEsol on the mesh": -67.9}, "axial_b_MHz": {"HSE06": -23.1, "DD-PBE0": -20.7, "r²SCAN": -21.5, "PBEsol": -17.6, "PBEsol on the mesh": -17.4}, "principal_values_in_HSE06_MHz": [-134, -65.6, -64.1], "axis_of_b_in_HSE06": "-0.49 0.62 0.61"}, {"nucleus": "²⁹Si", "count": 2, "place_Å": "1.62 -3.24 -4.93", "from_the_nearest_atom_with_the_most_spin_Å": 3.83, "neighbours": "4 Si at 2.36 Å", "spin_on_each_atom": {"HSE06": 0.034, "DD-PBE0": 0.033, "r²SCAN": 0.034, "PBEsol": 0.033, "PBEsol on the mesh": 0.033}, "spin_in_its_sphere_in_HSE06": {"s": 0.003, "p": 0.013, "d": 0.001}, "isotropic_a_MHz": {"HSE06": -23.1, "DD-PBE0": -21.7, "r²SCAN": -26.2, "PBEsol": -21.5, "PBEsol on the mesh": -25.9}, "axial_b_MHz": {"HSE06": -4.49, "DD-PBE0": -4.39, "r²SCAN": -4.49, "PBEsol": -4.2, "PBEsol on the mesh": -3.86}, "principal_values_in_HSE06_MHz": [-32.1, -19.0, -18.3], "axis_of_b_in_HSE06": "-0.50 0.61 0.61"}, {"nucleus": "²⁹Si", "count": 2, "place_Å": "0.29 -1.85 -3.55", "from_the_nearest_atom_with_the_most_spin_Å": 2.36, "neighbours": "4 Si at 2.35 to 2.36 Å", "spin_on_each_atom": {"HSE06": 0.041, "DD-PBE0": 0.04, "r²SCAN": 0.038, "PBEsol": 0.039, "PBEsol on the mesh": 0.039}, "spin_in_its_sphere_in_HSE06": {"s": 0.002, "p": 0.011, "d": 0.004}, "isotropic_a_MHz": {"HSE06": -16.2, "DD-PBE0": -14.6, "r²SCAN": -17.8, "PBEsol": -14.2, "PBEsol on the mesh": -18.8}, "axial_b_MHz": {"HSE06": -4.24, "DD-PBE0": -4.05, "r²SCAN": -3.9, "PBEsol": -3.79, "PBEsol on the mesh": -3.54}, "principal_values_in_HSE06_MHz": [-24.7, -12.7, -11.3], "axis_of_b_in_HSE06": "0.46 0.64 0.62"}, {"nucleus": "²⁹Si", "count": 1, "place_Å": "-1.34 2.20 -2.21", "from_the_nearest_atom_with_the_most_spin_Å": 4.11, "neighbours": "3 Si at 2.33 to 2.40 Å and 1 Au at 2.37 Å", "spin_on_each_atom": {"HSE06": 0.014, "DD-PBE0": 0.016, "r²SCAN": 0.011, "PBEsol": 0.018, "PBEsol on the mesh": 0.02}, "spin_in_its_sphere_in_HSE06": {"s": -0.002, "p": -0.001, "d": 0.004}, "isotropic_a_MHz": {"HSE06": 15.4, "DD-PBE0": 12.0, "r²SCAN": 15.3, "PBEsol": 7.75, "PBEsol on the mesh": 7.04}, "axial_b_MHz": {"HSE06": 0.52, "DD-PBE0": 0.56, "r²SCAN": 0.6, "PBEsol": 0.6, "PBEsol on the mesh": 0.7}, "principal_values_in_HSE06_MHz": [16.4, 15.2, 14.6], "axis_of_b_in_HSE06": "-0.24 -0.69 0.69"}, {"nucleus": "²⁹Si", "count": 2, "place_Å": "-2.56 0.83 -3.64", "from_the_nearest_atom_with_the_most_spin_Å": 4.72, "neighbours": "4 Si at 2.33 to 2.36 Å", "spin_on_each_atom": {"HSE06": 0.016, "DD-PBE0": 0.016, "r²SCAN": 0.017, "PBEsol": 0.017, "PBEsol on the mesh": 0.017}, "spin_in_its_sphere_in_HSE06": {"s": 0.001, "p": 0.007}, "isotropic_a_MHz": {"HSE06": -9.97, "DD-PBE0": -9.71, "r²SCAN": -12.4, "PBEsol": -10.4, "PBEsol on the mesh": -11.0}, "axial_b_MHz": {"HSE06": -2.43, "DD-PBE0": -2.45, "r²SCAN": -2.57, "PBEsol": -2.4, "PBEsol on the mesh": -2.34}, "principal_values_in_HSE06_MHz": [-14.8, -7.58, -7.5], "axis_of_b_in_HSE06": "0.53 0.58 0.62"}, {"nucleus": "²⁹Si", "count": 1, "place_Å": "-1.46 -0.19 0.19", "from_the_nearest_atom_with_the_most_spin_Å": 3.99, "neighbours": "1 O at 1.62 Å, 2 Si at 2.33 Å and 1 Au at 2.42 Å", "spin_on_each_atom": {"HSE06": 0.011, "DD-PBE0": 0.012, "r²SCAN": 0.009, "PBEsol": 0.014, "PBEsol on the mesh": 0.014}, "spin_in_its_sphere_in_HSE06": {"s": -0.001, "p": -0.001, "d": 0.003}, "isotropic_a_MHz": {"HSE06": 13.1, "DD-PBE0": 10.3, "r²SCAN": 13.0, "PBEsol": 6.78, "PBEsol on the mesh": 6.64}, "axial_b_MHz": {"HSE06": 0.74, "DD-PBE0": 0.72, "r²SCAN": 0.87, "PBEsol": 0.71, "PBEsol on the mesh": 0.61}, "principal_values_in_HSE06_MHz": [14.6, 12.4, 12.4], "axis_of_b_in_HSE06": "0.29 -0.68 0.68"}], "agreement_between_methods": {"about": "Each is against HSE06. The overlap is 1 − Σ|s − s′|/Σ(|s| + |s′|) over all atoms, and is 1 where their spins are the same. The counts and the mean are over the shells above that have a principal value of 5 MHz or more in HSE06, and the mean is of the changes' sizes, in the principal value whose axis lies nearest to that of HSE06's largest.", "DD-PBE0": {"overlap_of_the_atoms'_spins": 0.95, "shells_with_the_same_sign_of_a": "7 of 7", "same_strongest_shell": true, "mean_change_in_the_largest_principal_value_percent": 13}, "r²SCAN": {"overlap_of_the_atoms'_spins": 0.95, "shells_with_the_same_sign_of_a": "7 of 7", "same_strongest_shell": true, "mean_change_in_the_largest_principal_value_percent": 6}, "PBEsol": {"overlap_of_the_atoms'_spins": 0.88, "shells_with_the_same_sign_of_a": "7 of 7", "same_strongest_shell": true, "mean_change_in_the_largest_principal_value_percent": 27}}, "host_crystal": {"space_group": "Fd-3m", "primitive_cell_Å": ["0.0000 2.7221 -2.7221", "-2.7221 -2.7221 0.0000", "0.0000 2.7221 2.7221"], "supercell_matrix": [[-3, -6, -3], [-3, 0, 3], [-3, 0, -3]], "nearest_image_Å": 16.3}, "run_times": ["a rough start in PBEsol or PBEsol+U, an HSE06 relaxation, and the couplings in HSE06 and then in the three other methods, and in PBEsol on a mesh, in VASP (217 atoms): 6,328 s on 32 vCPUs (AMD EPYC)."]}